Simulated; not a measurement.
{"material": "amorphous Ta₀.₉Hf₀.₁O₂.₄₅ on GaN", "family": "amorphous insulators on GaN and silicon carbide", "design": {"channel": "GaN", "host": "Ta", "guest": "Hf", "share": 0.1, "nitrogen": 0}, "what": "one cell of amorphous Ta₀.₉Hf₀.₁O₂.₄₅", "formula": "Hf3Ta26O71", "method": "Quenched from the melt with the learned potential PET-MAD, which also gave the vibrations, and relaxed with its cell in r²SCAN (our DFT code). The gap with vibrations is from one snapshot, so its difference from the gap at rest is noisy. A gap is at Γ. It passes over one filled level for every 20 anions, and up to as many empty ones that are spread over fewer than ten atoms. The optical permittivity is from r²SCAN in VASP.", "check_against_measurements": {"summary": "Barriers for holes were compared with 18 photoemission values from three groups, mostly of simple oxides on GaN. A change of insulator within one group's values was 0.63 eV off, against 1.03 eV for predicting no change, but among the metal oxides alone it was hardly better than predicting no change. Barriers for electrons failed the same check (1.6 eV off, no better than no change), and oxynitrides, the interface's own dipole and the other properties are unchecked.", "properties": {"barrier for holes": {"bar": "missed, with an error in a change of 0.63 eV, where 0.5 was allowed and predicting no change gives 1.03", "least_change_taken_as_resolved": "0.65 eV"}}, "failed": {"barrier for electrons": "an error in a change of 1.63 eV, against a bar of 0.50 and 1.60 for predicting no change"}}, "known_limit": "Against 12 measured cases on GaN and SiC, ten of this method's conduction edges were within about 0.8 eV, as often high as low. MgO's was about 3 eV too low, and that of an oxide of Al and Ti 1.5 eV too high. So a change in the barrier for electrons between insulators was no better than predicting none.", "caveats": ["By our own rule, a cell is partly crystallised if its cations' strongest Bragg peak is over half a perfect crystal's. Glassy ones have 0.15 to 0.4 of it, and some lie between.", "The hybrid's gaps of these glasses can miss those of real films by about 2 eV either way. Silica's is 9.9 eV against a measured 8.9 (Afanas'ev and Stesmans, 2000), and MgO's barriers on GaN are 2.3 eV for holes and 0.1 for electrons, against a measured 1.2 and 2.8 (Supardan and colleagues, 2019)."], "quench_ps": 14.4, "partly_crystallised": false, "density_g_cm3": 6.949, "optical_permittivity_zz": 3.929, "gap_ev": {"r2scan": 4.082, "hse06": 5.141, "dielectric_dependent_pbe0": 5.948, "dielectric_dependent_pbe0_with_vibrations": 5.707}, "cations": {"Hf": {"anions_around": 6.333, "median_bond_angstrom": 2.099}, "Ta": {"anions_around": 5.5, "median_bond_angstrom": 1.957}}, "largest_force_left_ev_angstrom": 0.039, "structure_from_learned_potential": {"lattice_angstrom": [[11.492, 0.0, 0.0], [0.0, 11.492, 0.0], [0.0, 0.0, 11.492]], "sites_fractional": [["Hf", 0.8276, 0.1815, 0.0626], ["O", 0.3026, 0.516, 0.1871], ["O", 0.8853, 0.7369, 0.0695], ["O", 0.0503, 0.8848, 0.1122], ["Ta", 0.5977, 0.0394, 0.1055], ["Ta", 0.6642, 0.5811, 0.5123], ["Ta", 0.2456, 0.1481, 0.2563], ["Ta", 0.0436, 0.7732, 0.4072], ["O", 0.9305, 0.783, 0.5341], ["O", 0.7346, 0.6283, 0.3592], ["O", 0.0436, 0.2924, 0.5281], ["Ta", 0.4855, 0.8809, 0.6907], ["O", 0.96, 0.0697, 0.9926], ["O", 0.0005, 0.7072, 0.2602], ["O", 0.1998, 0.7839, 0.4349], ["Ta", 0.2091, 0.2927, 0.9488], ["Ta", 0.8378, 0.9999, 0.3415], ["O", 0.9828, 0.9301, 0.3763], ["Ta", 0.0685, 0.7135, 0.1014], ["O", 0.8454, 0.1551, 0.4028], ["O", 0.6891, 0.7341, 0.5628], ["O", 0.8276, 0.5503, 0.5726], ["O", 0.6293, 0.4103, 0.4951], ["O", 0.4701, 0.0297, 0.7623], ["O", 0.1138, 0.7213, 0.685], ["Ta", 0.2411, 0.4506, 0.3174], ["O", 0.1765, 0.3223, 0.786], ["O", 0.5994, 0.1725, 0.4356], ["Ta", 0.5234, 0.0366, 0.3853], ["Ta", 0.8955, 0.9211, 0.0804], ["Hf", 0.9755, 0.2893, 0.3539], ["O", 0.0612, 0.3371, 0.9935], ["O", 0.0104, 0.166, 0.7513], ["O", 0.3197, 0.919, 0.0146], ["Ta", 0.5243, 0.4846, 0.7918], ["Ta", 0.7835, 0.678, 0.213], ["O", 0.8422, 0.5305, 0.1612], ["Ta", 0.1779, 0.787, 0.8122], ["O", 0.6498, 0.901, 0.6985], ["O", 0.4329, 0.7256, 0.0807], ["Ta", 0.9609, 0.0295, 0.8254], ["O", 0.2635, 0.6694, 0.8925], ["O", 0.242, 0.9777, 0.2296], ["O", 0.8797, 0.8815, 0.913], ["O", 0.5093, 0.6223, 0.4525], ["O", 0.2999, 0.3023, 0.3223], ["Ta", 0.8722, 0.703, 0.8924], ["O", 0.3956, 0.4391, 0.7293], ["O", 0.3064, 0.4154, 0.975], ["O", 0.7481, 0.0085, 0.0464], ["O", 0.66, 0.1917, 0.1159], ["O", 0.9133, 0.3021, 0.1717], ["Ta", 0.9342, 0.4389, 0.0572], ["O", 0.8962, 0.3657, 0.7507], ["O", 0.7589, 0.9446, 0.4794], ["Ta", 0.9703, 0.6173, 0.6114], ["Ta", 0.3417, 0.8628, 0.1716], ["O", 0.054, 0.7311, 0.928], ["O", 0.7115, 0.69, 0.9058], ["O", 0.8904, 0.0631, 0.194], ["O", 0.5036, 0.9502, 0.5182], ["O", 0.0929, 0.9362, 0.8242], ["O", 0.2829, 0.554, 0.4388], ["O", 0.3128, 0.8891, 0.7832], ["O", 0.0839, 0.4211, 0.3066], ["O", 0.101, 0.1649, 0.3171], ["Ta", 0.3689, 0.0239, 0.8962], ["O", 0.6536, 0.6894, 0.1255], ["Ta", 0.72, 0.2779, 0.4839], ["Hf", 0.3326, 0.5869, 0.025], ["O", 0.7948, 0.1405, 0.8672], ["Ta", 0.3641, 0.7, 0.4533], ["O", 0.3799, 0.103, 0.358], ["Ta", 0.0453, 0.3242, 0.6865], ["O", 0.4778, 0.0944, 0.9997], ["O", 0.5779, 0.893, 0.0091], ["O", 0.2615, 0.14, 0.8856], ["Ta", 0.5652, 0.7391, 0.9727], ["O", 0.9021, 0.5448, 0.925], ["O", 0.0641, 0.5487, 0.0867], ["O", 0.8201, 0.3377, 0.9691], ["O", 0.0406, 0.6134, 0.4654], ["O", 0.6181, 0.3504, 0.8263], ["O", 0.8153, 0.854, 0.2293], ["O", 0.2269, 0.7286, 0.1347], ["O", 0.8769, 0.9699, 0.6979], ["O", 0.3905, 0.7826, 0.3152], ["O", 0.8759, 0.7208, 0.7291], ["Ta", 0.767, 0.2845, 0.8036], ["O", 0.6051, 0.5595, 0.6753], ["O", 0.0538, 0.4927, 0.6741], ["Ta", 0.7865, 0.8579, 0.6143], ["O", 0.6617, 0.018, 0.2787], ["O", 0.4921, 0.5692, 0.9381], ["O", 0.5058, 0.7752, 0.8194], ["O", 0.3918, 0.7697, 0.5975], ["O", 0.2402, 0.2073, 0.1053], ["O", 0.8346, 0.3697, 0.4126], ["O", 0.7427, 0.24, 0.6403], ["O", 0.4738, 0.9661, 0.208]]}, "structure_after_r2scan": {"lattice_angstrom": [[11.775, -0.023, -0.321], [-0.023, 11.428, -0.05], [-0.321, -0.05, 11.331]], "sites_fractional": [["Hf", 0.8258, 0.1811, 0.064], ["O", 0.2921, 0.5236, 0.1884], ["O", 0.8812, 0.7343, 0.072], ["O", 0.0399, 0.8885, 0.1178], ["Ta", 0.6007, 0.041, 0.0987], ["Ta", 0.6529, 0.5884, 0.5103], ["Ta", 0.2472, 0.1479, 0.2635], ["Ta", 0.0447, 0.7735, 0.4157], ["O", 0.9213, 0.7772, 0.5309], ["O", 0.7324, 0.6429, 0.3655], ["O", 0.0467, 0.2839, 0.5346], ["Ta", 0.5267, 0.8786, 0.6764], ["O", 0.9524, 0.0705, 0.9991], ["O", 0.0038, 0.7123, 0.2649], ["O", 0.201, 0.7823, 0.4377], ["Ta", 0.213, 0.2896, 0.955], ["Ta", 0.8356, 0.9975, 0.3456], ["O", 0.9797, 0.9294, 0.3866], ["Ta", 0.0679, 0.7197, 0.1047], ["O", 0.8435, 0.1542, 0.4063], ["O", 0.6606, 0.7458, 0.5863], ["O", 0.8142, 0.5581, 0.5744], ["O", 0.637, 0.4224, 0.4653], ["O", 0.4551, 0.0125, 0.7313], ["O", 0.0964, 0.7252, 0.683], ["Ta", 0.2409, 0.4531, 0.3197], ["O", 0.1778, 0.3252, 0.7899], ["O", 0.6032, 0.1829, 0.4151], ["Ta", 0.5279, 0.0414, 0.3749], ["Ta", 0.8863, 0.9194, 0.082], ["Hf", 0.9821, 0.2854, 0.3593], ["O", 0.0704, 0.3432, 0.9997], ["O", 0.0131, 0.1661, 0.7642], ["O", 0.3308, 0.9226, 0.0064], ["Ta", 0.5226, 0.4762, 0.7893], ["Ta", 0.7864, 0.6715, 0.217], ["O", 0.8532, 0.5271, 0.1716], ["Ta", 0.1613, 0.7865, 0.8183], ["O", 0.6775, 0.9242, 0.7111], ["O", 0.4328, 0.7234, 0.0809], ["Ta", 0.955, 0.0308, 0.8307], ["O", 0.2484, 0.6646, 0.8955], ["O", 0.2429, 0.9793, 0.2218], ["O", 0.8692, 0.879, 0.9121], ["O", 0.5066, 0.6286, 0.4368], ["O", 0.3027, 0.3062, 0.3261], ["Ta", 0.8604, 0.6984, 0.896], ["O", 0.4011, 0.4086, 0.7312], ["O", 0.3123, 0.4099, 0.9821], ["O", 0.7458, 0.0132, 0.0366], ["O", 0.6635, 0.1946, 0.1133], ["O", 0.9201, 0.2995, 0.1747], ["Ta", 0.9426, 0.4369, 0.0643], ["O", 0.8983, 0.3624, 0.7518], ["O", 0.7601, 0.9324, 0.476], ["Ta", 0.9615, 0.6151, 0.6122], ["Ta", 0.3433, 0.8705, 0.1645], ["O", 0.0427, 0.7282, 0.9328], ["O", 0.7031, 0.683, 0.8989], ["O", 0.8851, 0.0609, 0.1987], ["O", 0.5288, 0.9522, 0.5081], ["O", 0.081, 0.935, 0.8439], ["O", 0.287, 0.5584, 0.4426], ["O", 0.2822, 0.8867, 0.7847], ["O", 0.0872, 0.4176, 0.3147], ["O", 0.1068, 0.1621, 0.3211], ["Ta", 0.3657, 0.0146, 0.8716], ["O", 0.6581, 0.6625, 0.1218], ["Ta", 0.7246, 0.2865, 0.4703], ["Hf", 0.3314, 0.5863, 0.0244], ["O", 0.7952, 0.1388, 0.8546], ["Ta", 0.365, 0.7084, 0.4488], ["O", 0.38, 0.1009, 0.3665], ["Ta", 0.0444, 0.3222, 0.6933], ["O", 0.4947, 0.0723, 0.9693], ["O", 0.5962, 0.8734, 0.0446], ["O", 0.2726, 0.1414, 0.8817], ["Ta", 0.5654, 0.7314, 0.9782], ["O", 0.8974, 0.5422, 0.9306], ["O", 0.0631, 0.553, 0.097], ["O", 0.8286, 0.335, 0.9692], ["O", 0.0331, 0.6117, 0.4691], ["O", 0.6277, 0.3552, 0.8319], ["O", 0.8124, 0.8503, 0.2284], ["O", 0.2251, 0.7412, 0.1303], ["O", 0.8883, 0.9686, 0.6881], ["O", 0.392, 0.801, 0.3172], ["O", 0.8724, 0.7197, 0.7304], ["Ta", 0.7698, 0.2872, 0.8001], ["O", 0.5886, 0.5471, 0.6626], ["O", 0.0458, 0.4913, 0.6775], ["Ta", 0.7929, 0.8514, 0.616], ["O", 0.6638, 0.0141, 0.2753], ["O", 0.4822, 0.5708, 0.9284], ["O", 0.5132, 0.7972, 0.8258], ["O", 0.4101, 0.7735, 0.5935], ["O", 0.242, 0.2036, 0.1083], ["O", 0.8471, 0.371, 0.413], ["O", 0.7351, 0.2552, 0.6306], ["O", 0.4705, 0.9871, 0.2001]]}, "run_times": ["r²SCAN and HSE06 on the channel's crystal in our DFT code (4 atoms): 11 s on 16 vCPUs (Intel Xeon).", "melt, quench and vibrations of the glass with PET-MAD, 6 runs (100 atoms): 1,590 to 1,985 s each on 4 vCPUs (AMD EPYC).", "r²SCAN relaxation of the glass in our DFT code, 6 runs (100 atoms): 165 to 435 s each on 16 vCPUs (AMD EPYC, Intel Xeon).", "levels of the glass in our DFT code, once with HSE06 and twice with dielectric-dependent PBE0, 6 runs (100 atoms): 236 to 501 s each on 16 vCPUs (AMD EPYC).", "melt and quench of the insulator on the channel with PET-MAD, 10 runs (277 atoms): 744 to 1,832 s each on 16 vCPUs (AMD EPYC, Intel Xeon).", "r²SCAN relaxation of the stack in our DFT code, 10 runs (367 atoms): 449 to 983 s each on 16 vCPUs (AMD EPYC, Intel Xeon)."]}